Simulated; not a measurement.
{"series": "Hf0.5Zr0.5O2 with 2n Ga on cation sites and n anion vacancies, in a cell of 32 formula units, as a (001) film at -2% strain", "what_changes": "the number n", "about": "These values are gathered from the members' own records, and the series may have further members that aren't given here. A pair of members is compared in the methods that have both. The methods disagree on it if two put it in opposite orders, each by more than any stated margin, and it's otherwise too close to tell if one is within that margin. Signs are counted likewise. A percentage is null where the mean size is within the margin. Agreement between methods doesn't show that they're right.", "quantities": [{"quantity": "the monoclinic (P2₁/c) phase's energy over that of the polar phase in the film's named orientation, in meV per formula unit", "methods_and_checks": ["DFT, from structures that the learned potential PET-MAD proposed. Each semilocal functional has its own relaxations, and any other method is a single point on those of r²SCAN+rVV10. A film is a bulk cell, strained from its own composition's stress-free polar phase. This phase takes its lowest orientation on that plane in r²SCAN+rVV10, while the polar one that it's set against isn't turned. The other methods mostly keep that orientation, which needn't be their lowest. The nearest checks against measurements follow, for r²SCAN+rVV10. The tetragonal phase's energy over the monoclinic's at 0 K, against the heats of that change in hot HfO2 and ZrO2: 28% too high on 2 values (mark 30%); the change is 98% off. This missed our marks. Whether the dopants with which one lab found a high remanent polarisation (Y, La, Sr, Ba, Nd, Sm and Er) favour polar over monoclinic HfO2, at 6.25%, more than those with a low one (Al, Ga, In, Mg, Co and Ni): 42 of 42 pairs go the right way. This met our marks. The order within either group wasn't tested. Which way HfO2's phases move with more Y, Sr, Ba, Mg or Ce, against experiment: 5 of 6 go the right way. This met our marks. The wrong one is Mg's."], "members": [{"member": "n = 0 (Hf16Zr16O64)", "r²SCAN+rVV10": -31.1, "r²SCAN": -46.6, "PBEsol": -46.8, "LDA": -34.3, "HSE06": -52.9}, {"member": "n = 1 (Hf15Zr15Ga2O63)", "r²SCAN+rVV10": -26.8, "r²SCAN": -41.3, "PBEsol": -41.7, "LDA": -28.6, "HSE06": -49.2}, {"member": "n = 2 (Hf14Zr14Ga4O62)", "r²SCAN": -48.6, "PBEsol": -49.0, "LDA": -39.5, "HSE06": -57.3}]}, {"quantity": "the tetragonal (P4₂/nmc) phase's energy over that of the polar phase in the film's named orientation, in meV per formula unit", "methods_and_checks": ["DFT, from structures that the learned potential PET-MAD proposed. Each semilocal functional has its own relaxations, and any other method is a single point on those of r²SCAN+rVV10. A film is a bulk cell, strained from its own composition's stress-free polar phase. This phase takes its lowest orientation on that plane in r²SCAN+rVV10, while the polar one that it's set against isn't turned. The other methods mostly keep that orientation, which needn't be their lowest. The nearest checks against measurements follow, for r²SCAN+rVV10. The tetragonal phase's energy over the monoclinic's at 0 K, against the heats of that change in hot HfO2 and ZrO2: 28% too high on 2 values (mark 30%); the change is 98% off. This missed our marks. Whether the dopants with which one lab found a high remanent polarisation (Y, La, Sr, Ba, Nd, Sm and Er) favour polar over monoclinic HfO2, at 6.25%, more than those with a low one (Al, Ga, In, Mg, Co and Ni): 42 of 42 pairs go the right way. This met our marks. The order within either group wasn't tested. Which way HfO2's phases move with more Y, Sr, Ba, Mg or Ce, against experiment: 5 of 6 go the right way. This met our marks. The wrong one is Mg's."], "members": [{"member": "n = 0 (Hf16Zr16O64)", "r²SCAN+rVV10": 46.1, "r²SCAN": 49.9, "PBEsol": 42.4, "LDA": 29.5, "HSE06": 43.1}, {"member": "n = 1 (Hf15Zr15Ga2O63)", "note": "Its own record lists a doubt. The cell that is listed as tetragonal is so only on average. It has distorted with the cell's own period, and only 53% of the Hf and Zr that could have eight bonds keep them. An undistorted tetragonal phase would lie higher.", "r²SCAN+rVV10": 4.8, "r²SCAN": 6.8, "PBEsol": 4.2, "LDA": -8.0, "HSE06": 1.0}, {"member": "n = 2 (Hf14Zr14Ga4O62)", "note": "Its own record lists a doubt. The cell that is listed as tetragonal is so only on average. It has distorted with the cell's own period, and only 48% of the Hf and Zr that could have eight bonds keep them. An undistorted tetragonal phase would lie higher.", "r²SCAN": -36.6, "PBEsol": -40.9, "LDA": -54.2, "HSE06": -38.3}]}, {"quantity": "the best-oriented polar phase's energy over that of the polar phase in the film's named orientation, in meV per formula unit", "methods_and_checks": ["DFT, from structures that the learned potential PET-MAD proposed. Each semilocal functional has its own relaxations, and any other method is a single point on those of r²SCAN+rVV10. A film is a bulk cell, strained from its own composition's stress-free polar phase. This phase takes its lowest orientation on that plane in r²SCAN+rVV10, while the polar one that it's set against isn't turned. The other methods mostly keep that orientation, which needn't be their lowest. The nearest checks against measurements follow, for r²SCAN+rVV10. The tetragonal phase's energy over the monoclinic's at 0 K, against the heats of that change in hot HfO2 and ZrO2: 28% too high on 2 values (mark 30%); the change is 98% off. This missed our marks. Whether the dopants with which one lab found a high remanent polarisation (Y, La, Sr, Ba, Nd, Sm and Er) favour polar over monoclinic HfO2, at 6.25%, more than those with a low one (Al, Ga, In, Mg, Co and Ni): 42 of 42 pairs go the right way. This met our marks. The order within either group wasn't tested. Which way HfO2's phases move with more Y, Sr, Ba, Mg or Ce, against experiment: 5 of 6 go the right way. This met our marks. The wrong one is Mg's."], "members": [{"member": "n = 0 (Hf16Zr16O64)", "r²SCAN+rVV10": -23.7, "r²SCAN": -22.2, "PBEsol": -22.6, "LDA": -24.2, "HSE06": -27.1}, {"member": "n = 1 (Hf15Zr15Ga2O63)", "r²SCAN+rVV10": -20.9, "r²SCAN": -18.4, "PBEsol": -20.3, "LDA": -22.7, "HSE06": -25.4}, {"member": "n = 2 (Hf14Zr14Ga4O62)", "r²SCAN+rVV10": -20.7, "r²SCAN": -19.0, "PBEsol": -20.1, "LDA": -22.3, "HSE06": -26.7}], "agreement": {"margin": 2.0, "all methods": {"on_each_member's_sign": {"agree": 3, "disagree": 0}, "on_each_pair's_order": {"agree": 0, "disagree": 0, "too_close_to_tell": 3}}, "r²SCAN against r²SCAN+rVV10": {"on_each_member's_sign": {"agree": 3, "disagree": 0}, "on_each_pair's_order": {"agree": 2, "disagree": 0, "too_close_to_tell": 1}, "mean_difference": 1.9, "mean_absolute_difference_as_percent_of_the_mean_size": 8.7, "mean_absolute_difference_in_changes_between_members_as_percent_of_their_mean_size": null}, "PBEsol against r²SCAN+rVV10": {"on_each_member's_sign": {"agree": 3, "disagree": 0}, "on_each_pair's_order": {"agree": 2, "disagree": 0, "too_close_to_tell": 1}, "mean_difference": 0.767, "mean_absolute_difference_as_percent_of_the_mean_size": 3.5, "mean_absolute_difference_in_changes_between_members_as_percent_of_their_mean_size": null}, "LDA against r²SCAN+rVV10": {"on_each_member's_sign": {"agree": 3, "disagree": 0}, "on_each_pair's_order": {"agree": 0, "disagree": 0, "too_close_to_tell": 3}, "mean_difference": -1.3, "mean_absolute_difference_as_percent_of_the_mean_size": 6.0, "mean_absolute_difference_in_changes_between_members_as_percent_of_their_mean_size": null}, "HSE06 against r²SCAN+rVV10": {"on_each_member's_sign": {"agree": 3, "disagree": 0}, "on_each_pair's_order": {"agree": 0, "disagree": 0, "too_close_to_tell": 3}, "mean_difference": -4.63, "mean_absolute_difference_as_percent_of_the_mean_size": 21.3, "mean_absolute_difference_in_changes_between_members_as_percent_of_their_mean_size": null}}}, {"quantity": "the polar phase's gap, in eV", "methods_and_checks": ["DFT, from structures that the learned potential PET-MAD proposed. Each semilocal functional has its own relaxations, and any other method is a single point on those of r²SCAN+rVV10. A film is a bulk cell, strained from its own composition's stress-free polar phase. The gap counts a defect's level. The nearest checks against measurements follow. The HSE06 gap, against a film of Hf0.5Zr0.5O2: 6% too high on 1 value (mark 10%). This met our marks."], "members": [{"member": "n = 0 (Hf16Zr16O64)", "r²SCAN+rVV10": 4.58, "r²SCAN": 4.58, "PBEsol": 4.02, "LDA": 4.03, "HSE06": 5.72}, {"member": "n = 1 (Hf15Zr15Ga2O63)", "r²SCAN+rVV10": 4.14, "r²SCAN": 4.14, "PBEsol": 3.66, "LDA": 3.69, "HSE06": 5.27}, {"member": "n = 2 (Hf14Zr14Ga4O62)", "r²SCAN+rVV10": 4.25, "r²SCAN": 4.3, "PBEsol": 3.74, "LDA": 3.65, "HSE06": 5.39}], "agreement": {"margin": 0.03, "all methods": {"on_each_member's_sign": {"agree": 3, "disagree": 0}, "on_each_pair's_order": {"agree": 2, "disagree": 1}}, "r²SCAN against r²SCAN+rVV10": {"on_each_member's_sign": {"agree": 3, "disagree": 0}, "on_each_pair's_order": {"agree": 3, "disagree": 0}, "mean_difference": 0.0167, "mean_absolute_difference_as_percent_of_the_mean_size": 0.4, "mean_absolute_difference_in_changes_between_members_as_percent_of_their_mean_size": 11.4}, "PBEsol against r²SCAN+rVV10": {"on_each_member's_sign": {"agree": 3, "disagree": 0}, "on_each_pair's_order": {"agree": 3, "disagree": 0}, "mean_difference": -0.517, "mean_absolute_difference_as_percent_of_the_mean_size": 12.0, "mean_absolute_difference_in_changes_between_members_as_percent_of_their_mean_size": 18.2}, "LDA against r²SCAN+rVV10": {"on_each_member's_sign": {"agree": 3, "disagree": 0}, "on_each_pair's_order": {"agree": 2, "disagree": 1}, "mean_difference": -0.533, "mean_absolute_difference_as_percent_of_the_mean_size": 12.3, "mean_absolute_difference_in_changes_between_members_as_percent_of_their_mean_size": 34.1}, "HSE06 against r²SCAN+rVV10": {"on_each_member's_sign": {"agree": 3, "disagree": 0}, "on_each_pair's_order": {"agree": 3, "disagree": 0}, "mean_difference": 1.14, "mean_absolute_difference_as_percent_of_the_mean_size": 26.3, "mean_absolute_difference_in_changes_between_members_as_percent_of_their_mean_size": 2.3}}}, {"quantity": "the barrier to uniform reversal by the tetragonal structure, in meV per formula unit", "methods_and_checks": ["DFT, from structures that the learned potential PET-MAD proposed. Each semilocal functional has its own relaxations, and any other method is a single point on those of r²SCAN+rVV10. A film is a bulk cell, strained from its own composition's stress-free polar phase. A barrier is its top over the starting state, so it leaves out the larger climb from any lower structure on the way. Barriers have no measured values. The nearest checks against measurements follow, for r²SCAN+rVV10. The steepest slope of a uniform reversal's energy against its polarisation, on the route where it's least, against the coercive fields along c of (111) HfO2 films with Ce, Y or Zr: 7.7 times as large on 5 values (mark 50%). This missed our marks. Films switch by nuclei and moving walls."], "members": [{"member": "n = 0 (Hf16Zr16O64)", "r²SCAN+rVV10": 66.3, "r²SCAN": 65.6, "PBEsol": 61.2, "LDA": 57.0, "HSE06": 60.9}, {"member": "n = 1 (Hf15Zr15Ga2O63)", "r²SCAN+rVV10": 56.7, "r²SCAN": 54.4, "PBEsol": 52.0, "LDA": 52.9, "HSE06": 51.7}, {"member": "n = 2 (Hf14Zr14Ga4O62)", "r²SCAN+rVV10": 102.3, "r²SCAN": 99.7, "PBEsol": 92.4, "LDA": 93.8, "HSE06": 101.5}], "agreement": {"margin": 2.0, "all methods": {"on_each_member's_sign": {"agree": 3, "disagree": 0}, "on_each_pair's_order": {"agree": 3, "disagree": 0}}, "r²SCAN against r²SCAN+rVV10": {"on_each_member's_sign": {"agree": 3, "disagree": 0}, "on_each_pair's_order": {"agree": 3, "disagree": 0}, "mean_difference": -1.87, "mean_absolute_difference_as_percent_of_the_mean_size": 2.5, "mean_absolute_difference_in_changes_between_members_as_percent_of_their_mean_size": 4.2}, "PBEsol against r²SCAN+rVV10": {"on_each_member's_sign": {"agree": 3, "disagree": 0}, "on_each_pair's_order": {"agree": 3, "disagree": 0}, "mean_difference": -6.57, "mean_absolute_difference_as_percent_of_the_mean_size": 8.7, "mean_absolute_difference_in_changes_between_members_as_percent_of_their_mean_size": 11.4}, "LDA against r²SCAN+rVV10": {"on_each_member's_sign": {"agree": 3, "disagree": 0}, "on_each_pair's_order": {"agree": 3, "disagree": 0}, "mean_difference": -7.2, "mean_absolute_difference_as_percent_of_the_mean_size": 9.6, "mean_absolute_difference_in_changes_between_members_as_percent_of_their_mean_size": 12.1}, "HSE06 against r²SCAN+rVV10": {"on_each_member's_sign": {"agree": 3, "disagree": 0}, "on_each_pair's_order": {"agree": 3, "disagree": 0}, "mean_difference": -3.73, "mean_absolute_difference_as_percent_of_the_mean_size": 5.0, "mean_absolute_difference_in_changes_between_members_as_percent_of_their_mean_size": 10.1}}}, {"quantity": "the barrier to uniform reversal across the cation planes, in meV per formula unit", "methods_and_checks": ["DFT, from structures that the learned potential PET-MAD proposed. Each semilocal functional has its own relaxations, and any other method is a single point on those of r²SCAN+rVV10. A film is a bulk cell, strained from its own composition's stress-free polar phase. A barrier is its top over the starting state, so it leaves out the larger climb from any lower structure on the way. Barriers have no measured values. The nearest checks against measurements follow, for r²SCAN+rVV10. The steepest slope of a uniform reversal's energy against its polarisation, on the route where it's least, against the coercive fields along c of (111) HfO2 films with Ce, Y or Zr: 7.7 times as large on 5 values (mark 50%). This missed our marks. Films switch by nuclei and moving walls."], "members": [{"member": "n = 0 (Hf16Zr16O64)", "note": "Its own record lists a doubt. In LDA the band across the cation planes settled on another way than in r²SCAN+rVV10, so its top (129.6 meV per formula unit) isn't counted as this route's barrier.", "r²SCAN+rVV10": 143.3, "r²SCAN": 152.4, "PBEsol": 148.5, "HSE06": 170.1}, {"member": "n = 1 (Hf15Zr15Ga2O63)", "r²SCAN+rVV10": 121.6, "r²SCAN": 132.9, "PBEsol": 121.7, "LDA": 120.2, "HSE06": 146.0}, {"member": "n = 2 (Hf14Zr14Ga4O62)", "note": "Its own record lists a doubt. On the route across the cation planes, in r²SCAN+rVV10, r²SCAN, PBEsol and LDA, an atom ends on another site than its own, as when it fills a vacancy. That hop is part of the route's energies and of the charge that it moves.", "r²SCAN+rVV10": 115.6, "r²SCAN": 126.5, "PBEsol": 113.0, "LDA": 110.6, "HSE06": 135.8}], "agreement": {"margin": 2.0, "all methods": {"on_each_member's_sign": {"agree": 3, "disagree": 0}, "on_each_pair's_order": {"agree": 3, "disagree": 0}}, "r²SCAN against r²SCAN+rVV10": {"on_each_member's_sign": {"agree": 3, "disagree": 0}, "on_each_pair's_order": {"agree": 3, "disagree": 0}, "mean_difference": 10.4, "mean_absolute_difference_as_percent_of_the_mean_size": 8.2, "mean_absolute_difference_in_changes_between_members_as_percent_of_their_mean_size": 7.9}, "PBEsol against r²SCAN+rVV10": {"on_each_member's_sign": {"agree": 3, "disagree": 0}, "on_each_pair's_order": {"agree": 3, "disagree": 0}, "mean_difference": 0.9, "mean_absolute_difference_as_percent_of_the_mean_size": 2.1, "mean_absolute_difference_in_changes_between_members_as_percent_of_their_mean_size": 28.2}, "HSE06 against r²SCAN+rVV10": {"on_each_member's_sign": {"agree": 3, "disagree": 0}, "on_each_pair's_order": {"agree": 3, "disagree": 0}, "mean_difference": 23.8, "mean_absolute_difference_as_percent_of_the_mean_size": 18.8, "mean_absolute_difference_in_changes_between_members_as_percent_of_their_mean_size": 23.8}, "LDA against r²SCAN+rVV10": {"on_each_member's_sign": {"agree": 2, "disagree": 0}, "on_each_pair's_order": {"agree": 1, "disagree": 0}, "mean_difference": -3.2, "mean_absolute_difference_as_percent_of_the_mean_size": 2.7, "mean_absolute_difference_in_changes_between_members_as_percent_of_their_mean_size": 60.0}}}, {"quantity": "the barrier on the lowest free path found, in meV per formula unit", "methods_and_checks": ["DFT, from structures that the learned potential PET-MAD proposed. Each semilocal functional has its own relaxations, and any other method is a single point on those of r²SCAN+rVV10. A film is a bulk cell, strained from its own composition's stress-free polar phase. A barrier is its top over the starting state, so it leaves out the larger climb from any lower structure on the way. On a free path the rows of atoms needn't reverse in step, so its barrier depends on the cell's size. The main method is r²SCAN+rVV10. The other methods have only the saddle that is highest in the main one. Barriers have no measured values. The nearest checks against measurements follow, for r²SCAN+rVV10. The steepest slope of a uniform reversal's energy against its polarisation, on the route where it's least, against the coercive fields along c of (111) HfO2 films with Ce, Y or Zr: 7.7 times as large on 5 values (mark 50%). This missed our marks. Films switch by nuclei and moving walls."], "members": [{"member": "n = 0 (Hf16Zr16O64)", "note": "Its own record lists a doubt. In PET-MAD the free path passes through a structure 44 meV per formula unit below both polar states. The barrier that is given counts from the start, and the climb out of that structure is larger.", "r²SCAN+rVV10": 30.4, "r²SCAN": 30.1, "PBEsol": 28.1, "LDA": 31.6, "HSE06": 33.0}, {"member": "n = 1 (Hf15Zr15Ga2O63)", "note": "Its own record lists a doubt. In PET-MAD the free path passes through a structure 40 meV per formula unit below both polar states. The barrier that is given counts from the start, and the climb out of that structure is larger.", "r²SCAN+rVV10": 31.7, "r²SCAN": 33.2, "PBEsol": 30.1, "LDA": 31.8, "HSE06": 36.1}, {"member": "n = 2 (Hf14Zr14Ga4O62)", "note": "The free path began as the route across the cation planes. Its own record lists a doubt. In LDA no saddle was found near the free path's top, so it has no value there. On the route across the cation planes, in r²SCAN+rVV10, r²SCAN, PBEsol and LDA, an atom ends on another site than its own, as when it fills a vacancy. That hop is part of the route's energies and of the charge that it moves. ", "r²SCAN": 38.4, "PBEsol": 29.2, "HSE06": 40.9}]}, {"quantity": "the polarisation that reverses by the tetragonal structure, in μC/cm²", "methods_and_checks": ["DFT, from structures that the learned potential PET-MAD proposed. Each semilocal functional has its own relaxations, and any other method is a single point on those of r²SCAN+rVV10. A film is a bulk cell, strained from its own composition's stress-free polar phase. The nearest checks against measurements follow, for r²SCAN+rVV10. The polarisation by the tetragonal route, against spontaneous ones inferred from Y-doped HfO2 films: 12% off on 3 values (mark 20%). This met our marks. That polarisation, against √3 times the remanent one of (111) HfO2 films with Ce, Y or Zr: 2.1 times as large on 5 values (mark 20%); the changes are 46% off; 2 of 2 go the right way. This missed our marks. A remanent value counts only the part of a film that is polar and switches."], "members": [{"member": "n = 0 (Hf16Zr16O64)", "r²SCAN+rVV10": 60.5, "r²SCAN": 58.9, "PBEsol": 60.7, "LDA": 62.1}, {"member": "n = 1 (Hf15Zr15Ga2O63)", "r²SCAN+rVV10": 52.4, "r²SCAN": 50.9, "PBEsol": 52.9, "LDA": 53.7}, {"member": "n = 2 (Hf14Zr14Ga4O62)", "r²SCAN+rVV10": 45.9, "r²SCAN": 44.2, "PBEsol": 46.2, "LDA": 47.2}], "agreement": {"margin": 0.3, "all methods": {"on_each_member's_sign": {"agree": 3, "disagree": 0}, "on_each_pair's_order": {"agree": 3, "disagree": 0}}, "r²SCAN against r²SCAN+rVV10": {"on_each_member's_sign": {"agree": 3, "disagree": 0}, "on_each_pair's_order": {"agree": 3, "disagree": 0}, "mean_difference": -1.6, "mean_absolute_difference_as_percent_of_the_mean_size": 3.0, "mean_absolute_difference_in_changes_between_members_as_percent_of_their_mean_size": 1.4}, "PBEsol against r²SCAN+rVV10": {"on_each_member's_sign": {"agree": 3, "disagree": 0}, "on_each_pair's_order": {"agree": 3, "disagree": 0}, "mean_difference": 0.333, "mean_absolute_difference_as_percent_of_the_mean_size": 0.6, "mean_absolute_difference_in_changes_between_members_as_percent_of_their_mean_size": 2.1}, "LDA against r²SCAN+rVV10": {"on_each_member's_sign": {"agree": 3, "disagree": 0}, "on_each_pair's_order": {"agree": 3, "disagree": 0}, "mean_difference": 1.4, "mean_absolute_difference_as_percent_of_the_mean_size": 2.6, "mean_absolute_difference_in_changes_between_members_as_percent_of_their_mean_size": 2.1}}}, {"quantity": "the polarisation that reverses across the cation planes, in μC/cm²", "methods_and_checks": ["DFT, from structures that the learned potential PET-MAD proposed. Each semilocal functional has its own relaxations, and any other method is a single point on those of r²SCAN+rVV10. A film is a bulk cell, strained from its own composition's stress-free polar phase. The nearest checks against measurements follow, for r²SCAN+rVV10. The polarisation by the tetragonal route, against spontaneous ones inferred from Y-doped HfO2 films: 12% off on 3 values (mark 20%). This met our marks. That polarisation, against √3 times the remanent one of (111) HfO2 films with Ce, Y or Zr: 2.1 times as large on 5 values (mark 20%); the changes are 46% off; 2 of 2 go the right way. This missed our marks. A remanent value counts only the part of a film that is polar and switches."], "members": [{"member": "n = 0 (Hf16Zr16O64)", "r²SCAN+rVV10": 65.6, "r²SCAN": 66.6, "PBEsol": 65.7, "LDA": 66.3}, {"member": "n = 1 (Hf15Zr15Ga2O63)", "r²SCAN+rVV10": 69.7, "r²SCAN": 70.4, "PBEsol": 69.4, "LDA": 70.8}, {"member": "n = 2 (Hf14Zr14Ga4O62)", "note": "Its own record lists a doubt. On the route across the cation planes, in r²SCAN+rVV10, r²SCAN, PBEsol and LDA, an atom ends on another site than its own, as when it fills a vacancy. That hop is part of the route's energies and of the charge that it moves.", "r²SCAN+rVV10": 75.1, "r²SCAN": 75.8, "PBEsol": 74.6, "LDA": 75.8}], "agreement": {"margin": 0.3, "all methods": {"on_each_member's_sign": {"agree": 3, "disagree": 0}, "on_each_pair's_order": {"agree": 3, "disagree": 0}}, "r²SCAN against r²SCAN+rVV10": {"on_each_member's_sign": {"agree": 3, "disagree": 0}, "on_each_pair's_order": {"agree": 3, "disagree": 0}, "mean_difference": 0.8, "mean_absolute_difference_as_percent_of_the_mean_size": 1.1, "mean_absolute_difference_in_changes_between_members_as_percent_of_their_mean_size": 3.2}, "PBEsol against r²SCAN+rVV10": {"on_each_member's_sign": {"agree": 3, "disagree": 0}, "on_each_pair's_order": {"agree": 3, "disagree": 0}, "mean_difference": -0.233, "mean_absolute_difference_as_percent_of_the_mean_size": 0.4, "mean_absolute_difference_in_changes_between_members_as_percent_of_their_mean_size": 6.3}, "LDA against r²SCAN+rVV10": {"on_each_member's_sign": {"agree": 3, "disagree": 0}, "on_each_pair's_order": {"agree": 3, "disagree": 0}, "mean_difference": 0.833, "mean_absolute_difference_as_percent_of_the_mean_size": 1.2, "mean_absolute_difference_in_changes_between_members_as_percent_of_their_mean_size": 4.2}}}]}